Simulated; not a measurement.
{"formula": "ZrMo2O8", "space_group": "C2/m", "property": "point defect", "of": {"defect": "interstitial H"}, "method": {"name": "r²SCAN+rVV10 supercell at one k-point, searched from several starting structures in PBEsol, corrected for its size, and set against HSE06's band edges, with the energies of the states that are stable or nearly so from a larger supercell of 132 atoms", "program": "VASP 6.6.1, with our DFT code for the band edges and the permittivity, and pydefect 0.10.1 for the correction", "known_error": "This sort of defect wasn't checked systematically, but donors' levels deeper than 0.1 eV were 0.4 eV from measured ones on average, and anion vacancies' 0.6 eV; formation energies were 0.5 eV off for Schottky and Frenkel pairs, nearly all in halides, and a like calculation of neutral oxygen vacancies was 0.8 eV off; those tests had no larger supercell."}, "notes": ["Charges from +1 to −1 were calculated, in a supercell of 66 atoms whose images lie 9.7 Å apart. There, at one mean-value k-point, away from Γ, VASP relaxed 24 defect structures with PBEsol, and then, with r²SCAN+rVV10, the best at each charge that the defect held. A relaxation stops, often at its first step in the second functional, once it is predicted to gain under 4 meV more in the first or 8 meV in the second, and that gain is counted. One that runs out of steps may have up to 50 meV left. The size correction (after Kumagai and Oba) uses a static permittivity of 10 to 24 by axis.", "Only its likeliest places were calculated, so a lower one may have been missed. Only the nearest neighbours are listed, so longer bonds may be left out. In such a compound of Mo, HSE06's gap may be too wide as well as too narrow, and the levels' depths err with it. The edges' error also passes into the formation energies of charged states, and of those with a shallow or localised carrier.", "The remaining notes are on the crystal's structure and ground state.", "In a wide-gap oxide of Ti, V, Nb, Ta, Mo or W, the gap in r²SCAN+rVV10 is typically 0 to 15% below the measured edge of absorption, by our tests."], "caution": "The crystal's structure or ground state is in some doubt; see the notes after the results.", "structure": {"cell": {"a": 9.713, "b": 6.024, "c": 5.383, "beta": 94.35}, "sites": [["Zr", "2a", 0, 0, 0], ["Mo", "4i", 0.3452, 0, 0.3172], ["O", "4i", 0.1612, 0, 0.284], ["O", "4i", 0.3882, 0, 0.6325], ["O", "8j", 0.107, 0.2446, 0.8243]], "relaxed_in": "r²SCAN+rVV10", "starting_structure": "a calculated one from the Materials Project"}, "values": {"host_band_gap_eV": 4.29, "stable_charges": [1, 0], "further_charges_may_be_stable": true, "transition_levels": [{"charges": "+1/0", "above_valence_band_eV": 3.13, "below_conduction_band_eV": 1.16, "kind": "electron localised at the defect"}], "formation_energy_with_fermi_level_at_valence_band_top_eV": {"+1": -2.48, "0": 0.65}, "formation_energy_with_fermi_level_in_mid_gap_eV": -0.33, "growth_for_these_energies": {"favours_the_defect": "most", "chemical_potentials_from_elements_at_0_K_eV": {"H": -0.79}, "in_equilibrium_with": ["the phases into which the crystal would decompose, in its place", "solid ZrO₂ from the Materials Project", "solid Mo₈O₂₃ from the Materials Project", "solid MoO₃·2H₂O from the Materials Project"]}, "unpaired_electrons": {"+1": 0, "0": 1}, "capture_of_a_carrier": {"charge_before": 0, "captures": "hole", "zero_phonon_line_eV": 3.13, "relaxation_energy_eV": 1.04, "mean_phonon_energy_meV": 88, "huang_rhys_factor": 11.9, "classical_barrier_to_nonradiative_capture_eV": 1.05, "emission_peak_if_radiative_eV": 2.09, "emission_width_at_300_K_eV": 0.74}}, "ground_state": {"method": "r²SCAN+rVV10", "program": "our DFT code", "energy_above_hull_meV_per_atom": 26, "magnetic_order": "none"}, "notes_on_the_results": {"notes": ["Aligned by the mean electrostatic potential, HSE06's valence-band top lies 0.64 eV below r²SCAN+rVV10's, and its conduction-band bottom 0.34 eV above r²SCAN+rVV10's, whose gap is 3.30 eV with the supercell's settings. Unless it is said below, a deep level stays put while those edges move, so its depth changes by that edge's shift.", "With r²SCAN+rVV10, VASP also relaxed the states that are stable or nearly so in a larger supercell, of 132 atoms whose images lie 12.3 Å apart, and corrected them likewise. That changed their energies by +0.01 eV at +1 and −0.01 eV at 0 with the electron trapped. The results include those changes, while the structures, the relaxation that follows a capture and any other state's energy are the first cell's. Counting from the valence-band top, the first cell alone gave (+1/0) at 3.15 eV.", "At the level (+1/0) the electron is localised on a single Mo (one with 5 O neighbours). Its energy is taken from the orbital that it fills, in the distorted cell with that orbital empty, since r²SCAN would spread it out, and moves with the conduction-band bottom from r²SCAN to HSE06. It isn't known whether the defect can turn negative, since no starting structure put a second electron into the first one's distortion.", "At a charge of +1, it has 1 O at 1.00 Å. At a charge of 0 the defect has the localised electron. 69% of its orbital is on one Mo, with 9% on one O nearby. The Mo's 5 bonds to O, of 1.69 to 2.24 Å, lengthen by between 0.00 and 0.11 Å.", "These energies put the crystal 20 meV per atom above its competing phases of other formulas, which is within the functional's error, so it is taken as level with them, which narrows the chemical potentials' range or fixes them. From H₂ gas at 1000 K and 1 bar, whatever else that would form, H⁺ costs −2.56 eV with the Fermi level at the valence-band top.", "At a charge of 0 the defect can capture a hole from the valence-band top, which frees 3.13 eV. The atoms then move, by 2.9 amu^½ Å in mass-weighted distance, and give 1.04 eV to phonons, so the emission peaks at 2.09 eV. Of that relaxation, 0.33 eV is the correction for the cell's size, mostly for the ions' polarisation beyond it. The motion and its forces are only those within the cell. By the forces that set off that motion, the phonons' mean energy is 88 meV, and so the Huang–Rhys factor is 12. That makes the band 0.71 eV wide at half its height in the cold, and 0.74 eV at 300 K. The two states' parabolas cross 1.0 eV up, which is the classical barrier to capture without light. Any error in HSE06's gap passes into these energies. Stiff modes rule the phonons' mean energy, so the Huang–Rhys factor is a lower bound. The hole is taken from its band's edge, though by this method it first traps itself in this crystal, by 0.69 eV, which would lower the zero-phonon line by as much. In our tests in GaN, this method's emission peaks were 0.15 to 0.9 eV too low.", "By this method an electron also traps itself in the perfect crystal, by 0.34 eV, so no more than the rest of its depth binds it to the defect.", "H₂ and O₂ are taken as no richer than at 1000 K and 1 bar, and all else is at 0 K. Steam and hydrogen's other gaseous compounds are counted only as solids at 0 K, so in a crystal that hydrogen reduces easily the true formation energy is higher. With the Fermi level less than 2.48 eV above the valence-band top its energy is below zero, so it would form until it had pushed the Fermi level back.", "The remaining notes are on the crystal's structure and ground state.", "The crystal's relaxation moved far from the starting structure.", "The crystal lies 26 meV per atom above another structure of this formula, a measured one (COD 1540280) in space group C2/c."]}, "run_times": {"this_property": ["Our DFT code, r²SCAN single point, 2 runs (11 atoms): 8 s (72 k-points) and 14 s (240 k-points) on 4 vCPUs (AMD EPYC).", "Our DFT code, r²SCAN single point with band energies (11 atoms, 72 k-points, bands at 123 k-points): 7 s on 16 vCPUs (AMD EPYC).", "Our DFT code, r²SCAN single point with band energies, 2 runs (11 atoms): 8 s (135 k-points, bands at 4 k-points) and 9 s (72 k-points, bands at 19 k-points) on 4 vCPUs (AMD EPYC).", "Our DFT code, HSE06 single point with band energies (11 atoms, 36 k-points, bands at 5 k-points): 49 s on 16 vCPUs (AMD EPYC).", "Our DFT code, r²SCAN DFPT Γ-point phonons, permittivity and Born charges with their ground state (11 atoms, 72 k-points, further k-points of its own for the field's response): 19 s on 16 vCPUs (AMD EPYC).", "pydefect, finite-size charge corrections, 30 runs: 2 to 5 s each on 4 vCPUs, summing to 74 s.", "Its runs, timed or not, include those on the perfect crystal, and any on an element, but not those behind its hull of competing phases."]}}